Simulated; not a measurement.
{"material": "amorphous SiO₂/largely crystalline HfO₂ with an oxide layer of 75% Tm and 25% C", "family": "dipole layers between amorphous silica and largely crystalline hafnia", "design": {"dopant": "Tm", "codopant": "C", "share": 25}, "added_cations_1e14_per_cm2": {"C": 1.81, "Tm": 5.44}, "method": "Learned potentials made this structure. NEP89 quenched the two films, and PET-MAD relaxed them, and then, with every mass set to 25 u, melted the middle of the stack at 5000 K, held it at 3200 K for 4.5 ps, cooled it to 1400 K in 9 ps and then to 100 K, and relaxed it. r²SCAN in our DFT code at 500 eV (PAW, Γ point, dipole correction) then relaxed it for up to 12 steps, towards 0.12 eV/Å. Atoms tagged 0 stayed where the potentials put them, and those tagged 2 moved as one body. The undoped stacks' and crystalline oxides' values were calculated beforehand in our DFT code, with the same PAW files. A threshold shift is the vacuum step of a blank, which is the same stack with a layer of HfO₂, less this stack's. The learned potential is poor for open 4f shells, so it melted Lu in place of Tm, and only the DFT relaxation tells the two apart. There Tm is trivalent, with its 4f electrons held in the core, so their levels are left out of the gap. In trials with C alone, no chain of bonds joined the silica to the hafnia in 12 of 16 cells. The shift of such a cell is that of two separate faces with the oxide between them, and not of a bonded gate stack. About half of the carbon was free CO₂.", "check_against_measurements": "This method missed its check: for six elements, differences between mean shifts were 0.32 V off, where 0.25 was allowed and predicting no change gives 0.44. That supports a large change's direction, and not its size. The other quantities are unchecked. No measured shift was compared for C. No measured shift was compared for Tm.", "limits": "There is no silicon channel, gate metal or fixed charge, and the layer was put at the interface by hand. The potentials have no explicit long-range electrostatics. PET-MAD's energies favour large dipoles more than r²SCAN's do, so it probably exaggerates differences between layers. The slab's free faces can set its gap. The melt's height is fixed by an assumed volume for each oxide, which the added thickness mostly repeats.", "note": "This is one small glass. Its step scatters from glass to glass by 0.6 to 1.2 V, depending on the layer, so only the mean of many is a prediction. A state's shares are as our DFT code divides it among the atoms, and another division would give other shares.", "caution": "Some of these results are doubtful; see the notes after them.", "zero_of_the_shifts": "The blank only adds HfO₂ to HfO₂, which should shift nothing, yet its vacuum step lies 0.26 ± 0.05 V from that of the stack with no layer, for an unknown cause. So the zero of these shifts is unsure by about that much, and those from the blank were mostly more negative than the measured ones.", "threshold_shift_of_all_cells_V": {"mean": -0.318, "standard_error": 0.092, "cells": 124, "mean_from_the_stack_with_no_layer": -0.047}, "r2SCAN": {"vacuum_step_hafnia_less_silica_eV": -0.872, "slab_gap_eV": 4.154, "highest_filled_state_shares": {"Si": 0.01, "O": 0.92, "Hf": 0.0, "Tm": 0.07, "C": 0.0}, "lowest_empty_state_shares": {"Si": 0.0, "O": 0.39, "Hf": 0.6, "Tm": 0.0, "C": 0.0}, "threshold_shift_V": -1.045, "largest_force_left_eV_per_angstrom": 0.11, "dopants": {"C": {"effective_coordination_number": 2.99, "oxygen_bond_angstrom": 1.281, "share_of_its_oxygens_on_Si": 0.0, "share_of_its_oxygens_on_Hf": 0.5}, "Tm": {"effective_coordination_number": 5.08, "oxygen_bond_angstrom": 2.208, "share_of_its_oxygens_on_Si": 0.24, "share_of_its_oxygens_on_Hf": 0.57}}, "Si_O_Si_bridges": 43, "oxygens_on_one_Si": 9, "O_O_bonds": 0}, "structure_from_the_learned_potentials": {"cell_angstrom": [10.5, 10.5, 29.0], "elements": "Si Si O O Si O Si O O O O O Si O O O Si O O O O Si O O Si O O O O O Si O O O O O O Si O O Si O O O Si O O O O O O Si O Si O O O Si O Si Si O Si Si Si Si Si O Si O Si O O O O Hf O Hf O O Hf O O Hf Hf Hf O Hf Hf O Hf O O O O O O O O Hf Hf O O O Hf Hf O Hf O O O O O Hf O O Hf Hf O O O Hf O O O O O Hf O O O Hf Hf O O O O Hf Hf Hf O O O O O O Tm Tm O O O Tm C O O Tm O Tm Tm O O O C O O", "tags": "111011001010100101001111001110011000111011100111001000000111101000000110222122221111121121111222212122212212221121122211112111211122212211212121111111111111111111111", "positions_angstrom": [[1.024, 7.518, 11.983], [9.474, 3.396, 15.204], [9.33, 7.705, 9.803], [8.092, 8.083, 7.509], [1.331, 1.67, 9.552], [9.911, 7.333, 12.295], [3.524, 4.917, 7.534], [3.116, 3.634, 6.59], [2.709, 2.018, 10.285], [4.098, 6.416, 5.042], [4.72, 3.051, 11.199], [0.769, 2.7, 5.613], [0.7, 10.461, 11.618], [2.774, 8.664, 6.012], [2.64, 6.227, 7.175], [7.954, 1.623, 9.145], [5.498, 5.743, 5.674], [10.453, 2.363, 10.028], [1.29, 6.825, 5.086], [4.812, 10.078, 5.606], [4.557, 8.023, 9.577], [4.581, 4.506, 10.4], [2.447, 2.956, 14.73], [4.444, 0.137, 10.52], [6.309, 0.128, 5.8], [5.06, 5.32, 7.181], [4.617, 1.262, 15.093], [4.035, 5.606, 11.462], [3.545, 4.514, 9.12], [6.863, 2.955, 7.244], [2.055, 2.389, 6.569], [5.168, 1.98, 8.961], [8.204, 9.789, 14.18], [10.346, 6.828, 7.428], [1.585, 2.335, 8.127], [8.13, 5.674, 8.522], [10.16, 3.509, 13.737], [8.152, 10.177, 12.544], [7.115, 0.876, 12.6], [6.619, 6.899, 5.618], [9.147, 2.75, 9.144], [1.05, 0.12, 10.006], [7.764, 6.176, 11.156], [3.594, 10.123, 8.041], [2.75, 7.057, 5.781], [8.528, 3.863, 10.135], [6.035, 4.803, 9.837], [7.735, 8.832, 11.689], [6.418, 1.572, 5.041], [9.166, 7.465, 5.186], [1.383, 9.056, 12.026], [3.431, 10.082, 6.435], [10.021, 4.987, 5.676], [7.791, 7.989, 5.901], [2.642, 0.963, 6.071], [6.151, 4.342, 5.067], [6.517, 0.387, 7.385], [2.448, 5.701, 11.722], [1.591, 6.688, 10.697], [4.224, 9.487, 9.392], [4.286, 1.766, 10.305], [9.66, 3.036, 7.596], [7.58, 5.134, 9.94], [9.029, 7.041, 8.348], [10.364, 6.546, 5.816], [6.956, 3.012, 5.61], [6.589, 1.735, 8.271], [8.534, 3.008, 5.214], [9.867, 3.431, 6.022], [1.875, 4.228, 11.781], [8.592, 7.542, 11.264], [7.341, 9.453, 5.348], [5.966, 7.297, 23.953], [8.359, 9.046, 21.946], [3.159, 0.296, 23.9], [5.586, 3.599, 18.498], [5.638, 2.046, 22.142], [9.776, 0.292, 22.431], [5.966, 0.297, 23.953], [3.109, 9.047, 21.943], [0.074, 3.748, 18.266], [0.856, 0.245, 16.729], [7.534, 6.956, 13.793], [3.166, 1.952, 19.814], [0.393, 0.352, 18.753], [7.11, 9.046, 23.53], [6.745, 10.239, 16.464], [8.1, 1.944, 19.821], [4.524, 7.296, 22.426], [1.406, 1.074, 12.513], [3.029, 9.194, 19.836], [1.442, 8.954, 18.644], [5.725, 6.943, 16.411], [5.638, 5.546, 22.141], [3.108, 2.047, 21.944], [0.717, 0.293, 23.956], [3.108, 5.549, 21.944], [1.834, 0.393, 20.182], [8.407, 3.797, 23.905], [8.248, 5.407, 19.874], [1.862, 5.543, 23.531], [5.966, 3.797, 23.955], [0.387, 9.045, 22.143], [6.568, 8.6, 18.762], [7.111, 5.545, 23.531], [1.862, 2.044, 23.531], [6.708, 1.934, 18.263], [7.111, 2.045, 23.531], [0.716, 3.794, 23.959], [3.157, 3.796, 23.899], [9.095, 7.25, 20.228], [4.18, 7.508, 20.152], [8.358, 2.047, 21.947], [5.053, 7.284, 18.305], [6.57, 5.872, 18.721], [3.158, 7.296, 23.902], [9.774, 7.294, 22.431], [4.525, 3.797, 22.427], [9.543, 0.277, 20.366], [9.689, 3.901, 20.232], [4.345, 3.515, 20.219], [1.416, 2.918, 13.148], [0.386, 5.544, 22.144], [8.75, 4.868, 15.376], [9.538, 1.991, 18.416], [0.165, 3.337, 16.327], [0.386, 2.044, 22.146], [5.82, 0.075, 18.261], [4.131, 9.236, 18.0], [4.375, 0.287, 20.17], [0.718, 7.294, 23.956], [1.863, 9.043, 23.53], [9.774, 3.794, 22.432], [4.968, 9.701, 14.316], [8.408, 7.296, 23.906], [8.408, 0.295, 23.904], [7.061, 3.71, 19.975], [8.276, 9.072, 19.798], [4.526, 0.298, 22.428], [7.393, 5.7, 16.719], [5.637, 9.047, 22.14], [9.316, 9.58, 18.19], [8.358, 5.548, 21.946], [7.039, 0.221, 19.946], [9.631, 10.489, 11.949], [4.181, 1.893, 17.976], [6.576, 8.27, 14.982], [2.497, 1.785, 16.396], [3.986, 5.185, 18.14], [3.073, 10.248, 15.395], [6.238, 4.126, 16.688], [6.824, 1.125, 14.705], [2.834, 5.682, 17.862], [1.612, 2.32, 18.497], [2.909, 6.896, 17.41], [9.305, 9.617, 16.101], [1.902, 6.6, 13.046], [1.932, 8.751, 16.564], [9.405, 6.731, 14.483], [8.326, 7.598, 16.193], [1.732, 5.097, 18.046], [8.503, 2.135, 15.316], [4.238, 0.046, 14.913], [0.277, 8.244, 15.406], [9.03, 5.134, 18.014]]}, "structure_after_r2SCAN": {"cell_angstrom": [10.5, 10.5, 29.0], "elements": "Si Si O O Si O Si O O O O O Si O O O Si O O O O Si O O Si O O O O O Si O O O O O O Si O O Si O O O Si O O O O O O Si O Si O O O Si O Si Si O Si Si Si Si Si O Si O Si O O O O Hf O Hf O O Hf O O Hf Hf Hf O Hf Hf O Hf O O O O O O O O Hf Hf O O O Hf Hf O Hf O O O O O Hf O O Hf Hf O O O Hf O O O O O Hf O O O Hf Hf O O O O Hf Hf Hf O O O O O O Tm Tm O O O Tm C O O Tm O Tm Tm O O O C O O", "tags": "111011001010100101001111001110011000111011100111001000000111101000000110222122221111121121111222212122212212221121122211112111211122212211212121111111111111111111111", "positions_angstrom": [[0.989, 7.373, 11.885], [9.513, 3.048, 15.235], [9.305, 7.648, 9.832], [8.092, 8.083, 7.509], [1.304, 1.645, 9.536], [9.904, 7.169, 12.266], [3.524, 4.917, 7.534], [3.116, 3.634, 6.59], [2.695, 1.917, 10.275], [4.098, 6.416, 5.042], [4.696, 3.006, 11.17], [0.769, 2.7, 5.613], [0.645, 10.343, 11.53], [2.774, 8.664, 6.012], [2.64, 6.227, 7.175], [7.956, 1.61, 9.136], [5.498, 5.743, 5.674], [10.456, 2.38, 10.029], [1.29, 6.825, 5.086], [4.812, 10.078, 5.606], [4.613, 7.995, 9.499], [4.573, 4.461, 10.372], [2.473, 2.612, 14.777], [4.486, 0.099, 10.498], [6.309, 0.128, 5.8], [5.06, 5.32, 7.181], [4.578, 0.911, 15.247], [4.052, 5.563, 11.446], [3.517, 4.489, 9.111], [6.863, 2.955, 7.244], [2.055, 2.389, 6.569], [5.149, 1.964, 8.928], [8.202, 9.533, 14.196], [10.346, 6.828, 7.428], [1.585, 2.335, 8.127], [8.13, 5.674, 8.522], [10.221, 3.232, 13.781], [8.138, 10.032, 12.599], [7.092, 0.718, 12.722], [6.619, 6.899, 5.618], [9.147, 2.742, 9.141], [0.944, 0.097, 9.922], [7.68, 6.111, 11.126], [3.594, 10.123, 8.041], [2.75, 7.057, 5.781], [8.51, 3.844, 10.126], [6.015, 4.718, 9.764], [7.709, 8.743, 11.684], [6.418, 1.572, 5.041], [9.166, 7.465, 5.186], [1.33, 8.909, 11.808], [3.431, 10.082, 6.435], [10.021, 4.987, 5.676], [7.791, 7.989, 5.901], [2.642, 0.963, 6.071], [6.151, 4.342, 5.067], [6.517, 0.387, 7.385], [2.465, 5.585, 11.731], [1.545, 6.454, 10.652], [4.251, 9.458, 9.368], [4.278, 1.719, 10.274], [9.66, 3.036, 7.596], [7.548, 5.094, 9.9], [9.029, 7.041, 8.348], [10.364, 6.546, 5.816], [6.956, 3.012, 5.61], [6.589, 1.735, 8.271], [8.534, 3.008, 5.214], [9.867, 3.431, 6.022], [1.966, 4.096, 11.914], [8.55, 7.434, 11.299], [7.341, 9.453, 5.348], [5.929, 6.807, 23.973], [8.322, 8.556, 21.966], [3.122, -0.194, 23.92], [5.57, 3.13, 18.511], [5.6, 1.557, 22.162], [9.738, -0.197, 22.451], [5.929, -0.193, 23.973], [3.072, 8.558, 21.963], [0.069, 3.291, 18.325], [0.851, -0.195, 16.752], [7.637, 6.755, 13.656], [3.154, 1.475, 19.844], [0.383, -0.113, 18.788], [7.073, 8.556, 23.55], [6.774, 9.799, 16.495], [8.083, 1.482, 19.832], [4.487, 6.807, 22.446], [1.422, 0.889, 12.451], [3.018, 8.714, 19.857], [1.438, 8.497, 18.649], [5.751, 6.531, 16.406], [5.6, 5.056, 22.161], [3.071, 1.558, 21.964], [0.68, -0.197, 23.976], [3.071, 5.06, 21.964], [1.823, -0.087, 20.208], [8.37, 3.308, 23.925], [8.228, 4.942, 19.899], [1.825, 5.054, 23.551], [5.929, 3.308, 23.975], [0.35, 8.555, 22.163], [6.555, 8.141, 18.778], [7.074, 5.056, 23.551], [1.824, 1.554, 23.551], [6.689, 1.464, 18.277], [7.074, 1.556, 23.551], [0.679, 3.305, 23.979], [3.12, 3.306, 23.919], [9.075, 6.777, 20.252], [4.16, 7.029, 20.144], [8.321, 1.558, 21.967], [5.041, 6.83, 18.299], [6.575, 5.462, 18.756], [3.121, 6.807, 23.922], [9.737, 6.804, 22.451], [4.488, 3.308, 22.447], [9.527, -0.201, 20.381], [9.663, 3.418, 20.26], [4.326, 3.04, 20.235], [1.486, 2.694, 13.18], [0.349, 5.054, 22.164], [8.736, 4.493, 15.385], [9.526, 1.53, 18.428], [0.191, 2.968, 16.37], [0.349, 1.555, 22.166], [5.812, -0.398, 18.283], [4.109, 8.766, 17.995], [4.362, -0.198, 20.184], [0.681, 6.804, 23.976], [1.826, 8.553, 23.55], [9.737, 3.304, 22.452], [5.016, 9.424, 14.345], [8.37, 6.807, 23.926], [8.37, -0.195, 23.924], [7.04, 3.248, 19.972], [8.266, 8.6, 19.812], [4.489, -0.192, 22.448], [7.419, 5.298, 16.773], [5.599, 8.557, 22.16], [9.314, 9.103, 18.209], [8.321, 5.059, 21.966], [7.034, -0.247, 19.955], [9.602, 10.382, 11.966], [4.157, 1.439, 18.005], [6.582, 7.904, 14.958], [2.469, 1.379, 16.428], [3.993, 4.731, 18.127], [3.068, 9.842, 15.39], [6.288, 3.695, 16.731], [6.809, 0.824, 14.842], [2.828, 5.221, 17.878], [1.59, 1.858, 18.545], [2.874, 6.423, 17.399], [9.314, 9.239, 16.111], [1.915, 6.551, 12.994], [1.953, 8.325, 16.575], [9.446, 6.36, 14.444], [8.32, 7.177, 16.133], [1.74, 4.632, 18.116], [8.583, 1.762, 15.346], [4.236, -0.298, 14.967], [0.288, 7.862, 15.394], [9.034, 4.685, 18.048]]}, "notes_on_the_results": {"known_limit": "Where our DFT code holds a lanthanide's 4f shell in the core, it uses pslibrary's PAW files with an added f projector. That projector was set by agreement with VASP, so a repeat in VASP isn't wholly independent. "}, "run_times": ["melt and quench of 2 cells with the learned potential PET-MAD, 64 runs (165 atoms): 2,733 to 6,020 s each on 4 vCPUs (AMD EPYC).", "r²SCAN relaxation in our DFT code, 126 runs (165 atoms): 150 to 1,183 s each on 16 vCPUs (AMD EPYC, Intel Xeon).", "HSE06 single point in our DFT code, 4 runs (165 atoms): 540 to 1,807 s each on 16 vCPUs (AMD EPYC, Intel Xeon)."]}